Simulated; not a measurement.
{"formula": "FrFe(CO3)2", "space_group": "R-3", "property": "band gap", "method": {"name": "HSE06, without phonons or spin–orbit coupling, but for the values that name the coupling", "program": "dft", "known_error": "In our tests on 44 magnetic insulators of 3d metals, HSE06 missed the measured gap, mostly an edge of absorption, by 0.7 eV on average, and was usually too wide."}, "notes": ["Whether the gap is direct is judged in the zone of the magnetic cell, which is twice as large as the crystal's primitive cell and folds its bands.", "Excitations within a partly filled d shell can absorb light far below this gap.", "That is with the moments along c, and is only an estimate, since a magnet's band edges may be other states in the two methods.", "The remaining notes are on the crystal's structure and ground state.", "Nearly all the compounds of Fr from which the hull is built are copies of like elements' compounds, so a missing competing phase is likelier than usual.", "r²SCAN+U can choose the wrong magnetic order, or give one to a crystal that really has none."], "caution": "The crystal's structure or ground state is in some doubt; see the notes after the results.", "values": {"band_gap_eV": 3.51, "gap_type": "indirect", "least_direct_gap_eV": 3.59, "band_gap_with_spin_orbit_eV": 3.51, "sizes_of_the_largest_moments_within_atomic_spheres_μB": {"Fe": 4.1}}, "structure": {"cell": {"a": 4.879, "c": 21.097}, "sites": [["Fr", "3a", 0, 0, 0], ["Fe", "3b", 0, 0, 0.5], ["C", "6c", 0, 0, 0.2196], ["O", "18f", 0.0453, 0.4389, 0.8883]], "relaxed_in": "r²SCAN+U (U = 2.5 eV on Fe)", "starting_structure": "a guess, made by putting other elements into a structure that a learned potential had relaxed, and scaling its cell"}, "ground_state": {"method": "r²SCAN+U", "program": "dft", "energy_above_hull_meV_per_atom": 0, "band_gap_eV": 2.39, "band_gap_with_spin_orbit_eV": 2.39, "magnetic_order": "antiferromagnetic"}, "notes_on_the_results": {"notes": ["Spin–orbit coupling doesn't change the gap in r²SCAN+U on this structure, and so is taken not to change HSE06's.", "The remaining notes are on the crystal's structure and ground state.", "A non-collinear magnetic order, of which none was calculated, is likely to be lower."]}, "run_times": {"this_property": ["HSE06 single point with band energies (20 atoms, 30 k-points, bands at 8 k-points, spin-polarised): 63 s on 32 vCPUs (Intel Xeon)."]}}